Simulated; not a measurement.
{"formula": "Li2Cr2O7·2H2O", "space_group": "Cc", "property": "orbital make-up of the electronic states", "method": {"name": "r²SCAN, with Löwdin's projections of the states", "program": "our DFT code", "known_error": "In our tests on 61 crystals, our DFT code and VASP agreed within 0.05 eV on a centre and 1 point on a share nine times in ten, but another choice of orbitals often changes a share by 10 to 60% of itself, and typically moves a centre by 0.1 eV, or by 0.3 for an early metal's d and 0.7 for a metal's p."}, "notes": ["Our DFT code projects the states on free atoms' orbitals, made orthogonal by Löwdin's method, and our own script averages over energy, so counts and shares are approximate.", "A shell's centre is the mean energy of the middle 80% of its filled states, over all its element's atoms, and its marks are the means around their 10% and 90% points. Its count includes its share of the bonds, so a formally empty shell has one too.", "What a shell has below the lowest energy that is counted, as in the 2s bands of N, O and F, is left out, so its count can be short.", "Energies are from the valence-band top, and states are counted down to −12 eV. A shell may have gaps between its marks, so its centre is a mean and needn't be a level. Weight in a distant band can pull a mark far out, and the centre too.", "The shares of the highest filled and the lowest empty state are means over any states that are degenerate with them. Those within 0.3 eV can differ, since a flatter band nearby can outweigh that state.", "The rest of the states lies in shells that aren't named, such as most elements' outer s, or in no orbital, as between the atoms. Most metals' empty p shells aren't projected on, so their neighbours' counts and shares take in part of that weight.", "The remaining notes are on the crystal's structure and ground state.", "In a chromate or an alkali metal's vanadate, the gap in r²SCAN can be too wide, as four were by 15 to 23% in our tests."], "values": {"filled_shells": {"Cr 3d": {"electrons_per_atom": 3.9, "centre_eV": -3.38, "lower_mark_eV": -4.2, "upper_mark_eV": -2.4}, "O 2p": {"electrons_per_atom": 4.8, "centre_eV": -2.05, "lower_mark_eV": -4.7, "upper_mark_eV": -0.2}, "H 1s": {"electrons_per_atom": 0.3, "centre_eV": -6.09, "lower_mark_eV": -6.8, "upper_mark_eV": -3.7}}, "shares_within_0.3_eV_of_the_valence_band_top_percent": {"O 2p": 99, "the rest": 1}, "shares_within_0.3_eV_of_the_conduction_band_bottom_percent": {"Cr 3d": 55, "O 2p": 39, "the rest": 5}, "shares_of_the_highest_filled_state_percent": {"O 2p": 99, "the rest": 1}, "shares_of_the_lowest_empty_state_percent": {"Cr 3d": 55, "O 2p": 37, "H 1s": 1, "the rest": 6}}, "structure": {"cell": {"a": 12.227, "b": 7.41, "c": 9.177, "beta": 100.2}, "sites": [["Li", "4a", 0, 0.0692, 0], ["Li", "4a", 0.2452, 0.4198, 0.2937], ["Cr", "4a", 0.1752, 0.1489, 0.7724], ["Cr", "4a", 0.3702, 0.186, 0.0387], ["O", "4a", 0.075, 0.193, 0.858], ["O", "4a", 0.1044, 0.3679, 0.3304], ["O", "4a", 0.1362, 0.0073, 0.6421], ["O", "4a", 0.2231, 0.332, 0.7093], ["O", "4a", 0.2859, 0.0546, 0.9002], ["O", "4a", 0.2959, 0.3084, 0.1269], ["O", "4a", 0.3472, 0.3191, 0.4765], ["O", "4a", 0.4504, 0.3164, 0.9617], ["O", "4a", 0.4404, 0.0419, 0.1448], ["H", "4a", 0.0462, 0.4384, 0.27], ["H", "4a", 0.0658, 0.2946, 0.3925], ["H", "4a", 0.3053, 0.3336, 0.5574], ["H", "4a", 0.3419, 0.1907, 0.4542]], "relaxed_in": "r²SCAN", "starting_structure": "a calculated one from the Materials Cloud three-dimensional crystals database, as copied in the data set Massive Atomic Diversity"}, "ground_state": {"method": "r²SCAN", "program": "our DFT code", "energy_above_hull_meV_per_atom": 23, "magnetic_order": "none"}, "notes_on_the_results": {"notes": ["The remaining notes are on the crystal's structure and ground state.", "The crystal lies 23 meV per atom above another structure of this formula, one from the Materials Project in space group C2/c."]}, "run_times": {"this_property": ["Our DFT code, r²SCAN single point with density of states (34 atoms, 48 k-points, 486-point k-mesh for the density of states): 99 s on 16 vCPUs (AMD EPYC)."]}}